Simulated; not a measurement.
{"formula": "Cd4TeSe3", "space_group": "P-43m", "property": "pair of antisites", "of": {"defect": "Cd and Te on each other's sites", "charge": 0}, "method": {"name": "r²SCAN+rVV10 supercell, relaxed in a fixed cell", "program": "dft", "known_error": "It wasn't checked against measurement; in seven tests a larger cell changed it by up to 0.34 eV, and may change it by more where the two atoms aren't neighbours or leave their sites."}, "notes": ["Two nearby atoms of unlike elements, from among Cd and Te, were exchanged in a supercell of 64 atoms that repeats every 12.4 Å, and all atoms were relaxed in the fixed cell.", "This functional tends to spread electrons that may really be localised, with a distortion and a deep level, and no starting structure was made to localise one.", "Only the neutral defect was calculated, though in a crystal with a gap a charged one may cost less.", "The values leave out spin–orbit coupling.", "The remaining notes are on the crystal's structure and ground state.", "Without spin–orbit coupling, a narrow gap in r²SCAN+rVV10 of a compound of Sb, Te, Hg or Tl can be too wide as well as too narrow.", "With spin–orbit coupling a gap in r²SCAN+rVV10 is usually too narrow, so it needn't be nearer the real one than the gap without."], "values": {"energy_to_exchange_two_nearby_atoms_eV": 4.45}, "structure": {"cell": {"a": 6.206}, "sites": [["Cd", "4e", 0.2589, 0.2589, 0.2589], ["Te", "1a", 0, 0, 0], ["Se", "3c", 0, 0.5, 0.5]], "relaxed_in": "r²SCAN+rVV10", "starting_structure": "an ordered model of a disordered alloy, made by putting other elements into a structure from the Materials Project or the Crystallography Open Database and relaxing it with the learned potential PET-OMat"}, "ground_state": {"method": "r²SCAN+rVV10", "program": "dft", "energy_above_hull_meV_per_atom": 11, "magnetic_order": "none"}, "notes_on_the_results": {"notes": ["The pair is Cd–Te (2.78 Å), whose exchange takes 4.45 eV.", "The mean distance to the atoms that were nearest to each site goes from 2.69 to 2.84 Å with Te on Cd's site (1 Cd and 3 Se) and from 2.78 to 2.78 Å with Cd on Te's site (1 Te and 3 Cd). One Cd atom moves by 0.6 Å.", "The crystal's gap in r²SCAN+rVV10 is 0.93 eV, and the swap leaves 2.0 electrons in the conduction band or near it. Electrons or holes crowd the band of so small a cell, and an estimate of that, 0.64 eV, has been taken off the energy. Even so, the swap's energy can lie 0.5 eV from a lone one's.", "A learned potential (PET-OMat) gave DFT its first guess, and found no other low minimum by pushing the atoms around this pair, leaving aside any in which it goes back."]}, "run_times": {"this_property": ["The learned potential PET-OMat, relaxations of a supercell with an antisite pair (64 atoms, 1 defect position): 37 s on 16 vCPUs (AMD EPYC).", "r²SCAN+rVV10 relaxation in a fixed cell, 2 runs (64 atoms, 2×2×2 k-mesh): 64 s (6 steps) and 2.5 min (spin-polarised, 8 steps) on 16 vCPUs (Intel Xeon).", "r²SCAN+rVV10 relaxation in a fixed cell (64 atoms, 2×2×2 k-mesh, 4 steps): 2.1 min on 4 vCPUs (Intel Xeon 6975P-C).", "r²SCAN+rVV10 single point (64 atoms, 2×2×2 k-mesh, spin-polarised): 49 s on 16 vCPUs (AMD EPYC).", "r²SCAN+rVV10 single point (64 atoms, 2×2×2 k-mesh, spin-polarised): 5 s on one H100 GPU.", "r²SCAN+rVV10 single point, 3 runs: from 5 s (8 atoms, 4×4×4 k-mesh) to 3.7 min (64 atoms, 3×3×3 k-mesh) on 4 vCPUs, summing to 4.2 min.", "Together these used 1.7 vCPU-hours and 5 s of an H100.", "Its runs, timed or not, include those on the perfect crystal."]}}